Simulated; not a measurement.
{"material": "amorphous Ga₂O₃", "defect": "Nb in place of Ga", "method": "These results are calculated by density functional theory, in the hybrid HSE06 unless a key names another functional. The film is modelled by 6 periodic cells, with no surface, which were chosen from 8 for a low energy and a wide gap. First the learned potential PET-MAD-S 1.6 quenched them from the melt at about 50 K/ps, with springs to keep hot anions from pairing. r²SCAN then aged each by keeping whichever of over 100 local disturbances lowered it, and r²SCAN+rVV10 relaxed it to zero stress. Plain r²SCAN then relaxed its atoms once more. Each site is a random Ga atom of a cell. The film only relaxes about the defect, and isn't melted or annealed with it, so an impurity that was there during growth may be bonded otherwise. Our plane-wave PAW DFT code relaxed each charge at fixed volume and spin, first in r²SCAN (500 eV) from distorted starts and from the neighbouring charges' structures, and then in HSE06 (450 eV) from the best of those, at the k-point (¼, ¼, ¼), with Γ too for the band edges. Spin–orbit coupling and zero-point motion are left out. Charged cells have Kumagai and Oba's correction, and vertical levels that of Gake et al., both in our own code, with the film's dielectric constants from perturbation theory in r²SCAN, at Γ in one to three of its cells.", "known_error": "In our tests, mostly on vacancies, H and main-group guests in oxides and nitrides, a site's thermodynamic level in HSE06 moved by 0.05 eV in VASP at the same structures (root mean square), by 0.2 in a cell four times as large, and by 0.2 with 60% more starts, which moved a mean of six sites by 0.1. Most hardly moved, and a few by 1 eV or more. Those starts moved HSE06's vertical levels by 0.4 eV, and formation energies in both HSE06 and r²SCAN by 0.2, apart from two sites in Si₃N₄. Where we compared them, HSE06's gaps of such cells lay from about 1.5 eV under measured ones (SiO₂ and AlN) to about 1 over (Nb₂O₅), so whether a level near an edge is in a real film's gap isn't settled.", "check_against_measurements": "In HSE06, eleven vertical levels in amorphous oxides were 0.9 eV from measured absorption, photoemission and detrapping energies (root mean square), which misses our bar of 0.6, though an absorption also has the attraction that these leave out. The error in a change was 1.2 eV, against 2.1 for predicting none. HSE06's thermodynamic levels in two silicate glasses failed against redox potentials in melts: under 80% of pairs were in order, and changes were worse than predicting none. A melt compensates each charge and these cells don't, and the errors follow the defect's charge, by about 1 eV for each unit.", "definitions": "A level is the Fermi level at which two relaxed charges are equal in energy, whatever barrier lies between them. A vertical level keeps the atoms of its first charge, and has no attraction between electron and hole. Each method's edges are its own highest filled and lowest empty levels of the same cell with nothing added. They can be tail states, and they and the film's own traps can lie on the miscoordinated atoms that a fast quench leaves. U is the level at which a charge gains an electron less that at which it loses one. It is given only at sites where every carrier is on or beside the defect, and the spin on the Nb changes in both steps with no bond between anions made or broken, so its mean needn't be the difference of the mean levels. A carrier counts as spread if under about half of it lies in a sphere of 15 atoms' volume. So small a cell can't hold a shallow, hydrogen-like state. A state with no unpaired electron is spin-restricted. Each method has its own state of each charge, which is the lowest that it found, except that one with a spread carrier has to be 0.7 eV lower to count, and one with a carrier trapped elsewhere 0.5 eV. Charges that weren't tried can be lower, as the film itself can trap further carriers. A bond is any contact within 0.45 Å of the covalent radii's sum that no third atom bridges at over 80°. Formation energies have the Fermi level at the method's own valence edge, and exchange atoms with bcc Nb and α-Ga. They leave out what the glass itself gained, where undoing the defect shows a gain. If the Nb held all the change, its formal valence would be the charge plus 3. An atom's spin or share is that in its Voronoi cell.", "charges_tried": ["+2", "+1", "0", "−1"], "site": "4 of 6", "place_angstrom": [5.06, 2.81, 3.34], "bonds_of_the_Ga_that_was_there_in_r2scan": "O at 1.87, O at 1.90, O at 1.92, O at 1.95, O at 1.98 Å", "the_host_cells_atoms_by_number_of_bonds_in_r2scan": {"Ga": {"4": 15, "5": 23, "6": 4}, "O": {"3": 53, "4": 10}}, "structure_before_relaxing_made_from_the_r2scan_host": {"lattice_angstrom": [[10.569, -0.073, -0.268], [-0.071, 10.594, 0.08], [-0.266, 0.076, 10.57]], "positions_angstrom": {"Ga1": [5.75, 8.42, 4.75], "Ga2": [0.6, 3.63, 4.98], "Ga3": [1.84, 9.27, 3.07], "Ga4": [3.6, 7.51, 6.93], "Ga5": [6.19, 9.57, 7.2], "Ga6": [1.08, 9.78, 0.24], "Ga7": [9.38, 9.26, 2.07], "Ga8": [3.12, 1.49, 0.92], "Ga9": [7.86, 6.61, 6.37], "Ga10": [5.91, 2.19, 6.37], "Ga11": [7.28, 0.48, 4.23], "Ga12": [10.01, 6.97, 4.43], "Ga13": [1.47, 3.83, 9.96], "Ga14": [7.93, 7.07, 0.19], "Ga15": [7.8, 3.69, 4.24], "Ga16": [5.35, 0.47, 9.79], "Ga17": [3.54, 5.74, 9.87], "Ga18": [9.54, 4.31, 1.7], "Ga19": [6.12, 4.52, 1.06], "Ga20": [9.98, 2.07, 9.99], "Ga21": [9.15, 9.82, 6.56], "Ga22": [0.94, 1.61, 7.55], "Ga23": [0.95, 8.21, 8.66], "Ga24": [3.84, 2.69, 8.31], "Ga25": [8.58, 10.05, 9.67], "Ga26": [7.16, 2.46, 9.34], "Ga27": [0.76, 6.53, 0.89], "Ga28": [4.34, 7.13, 2.34], "Ga29": [9.33, 5.62, 9.03], "Ga30": [4.71, 10.16, 2.38], "Ga31": [2.49, 4.43, 2.23], "Ga32": [7.83, 1.65, 1.48], "Ga33": [2.11, 6.01, 4.49], "Ga34": [7.45, 6.41, 3.06], "Ga35": [10.12, 1.03, 3.78], "Ga36": [4.97, 4.96, 5.73], "Ga37": [6.31, 5.44, 8.51], "Ga38": [8.95, 3.47, 7.28], "Ga39": [2.84, 1.27, 5.24], "Ga40": [1.12, 9.18, 5.79], "Ga41": [4.0, 8.6, 9.93], "O42": [0.43, -0.04, 6.88], "O43": [8.92, 7.64, 2.99], "O44": [-0.41, 0.32, 0.46], "O45": [7.54, 6.81, 8.97], "O46": [5.89, 4.25, 4.35], "O47": [6.12, 6.02, 6.78], "O48": [4.56, 4.07, 2.01], "O49": [2.29, 5.37, 0.38], "O50": [9.59, 3.0, 3.75], "O51": [5.73, 6.98, 3.63], "O52": [3.86, 1.63, 9.93], "O53": [7.19, 0.71, 10.33], "O54": [4.38, 1.34, 2.3], "O55": [2.17, 10.56, 1.52], "O56": [2.04, 2.95, 1.13], "O57": [0.43, 5.53, 5.16], "O58": [4.7, 8.76, 6.19], "O59": [2.31, 4.08, 4.12], "O60": [7.86, 4.58, 2.51], "O61": [4.3, 7.1, 0.54], "O62": [6.68, 6.37, 1.3], "O63": [6.91, 2.1, 3.29], "O64": [10.26, 9.3, 9.02], "O65": [3.53, 6.12, 5.72], "O66": [3.68, 8.76, 2.95], "O67": [2.22, 9.07, 9.74], "O68": [0.75, 8.31, 1.51], "O69": [6.37, 0.44, 5.93], "O70": [5.17, 9.58, 8.74], "O71": [8.52, 0.3, 2.54], "O72": [7.92, 9.82, 7.95], "O73": [8.43, 8.77, 0.51], "O74": [5.74, 1.76, 8.3], "O75": [0.14, 10.06, 3.44], "O76": [9.33, 5.82, 0.39], "O77": [2.75, 1.69, 7.1], "O78": [1.07, 1.89, 9.39], "O79": [8.8, 1.91, 8.52], "O80": [5.22, 4.94, 9.88], "O81": [4.89, 3.67, 7.04], "O82": [0.3, 6.75, 9.53], "O83": [6.77, 2.88, 0.52], "O84": [4.49, 2.01, 4.93], "O85": [3.97, 7.07, 8.64], "O86": [7.25, 8.35, 5.93], "O87": [0.05, 3.09, 6.8], "O88": [1.87, 8.08, 7.09], "O89": [2.86, 4.19, 8.85], "O90": [5.04, 9.78, 0.63], "O91": [2.44, 10.11, 4.85], "O92": [8.91, 0.4, 5.08], "O93": [0.57, 5.19, 2.26], "O94": [6.11, 9.78, 3.55], "O95": [9.38, 2.64, 0.97], "O96": [9.92, 8.24, 5.85], "O97": [7.6, 4.12, 8.68], "O98": [9.11, 5.48, 7.18], "O99": [8.26, 5.86, 4.7], "O100": [1.15, 1.82, 4.69], "O101": [10.25, 3.99, 9.39], "O102": [7.62, 3.04, 6.01], "O103": [1.25, 7.81, 4.33], "O104": [2.91, 6.18, 2.83], "Nb105": [5.06, 2.81, 3.34]}}, "gap_in_hse06_ev": 3.67, "gap_in_r2scan_ev": 2.52, "levels": [{"charges": "+2/+1", "above_valence_edge_in_hse06_ev": 3.64, "below_conduction_edge_in_hse06_ev": 0.03, "above_valence_edge_in_r2scan_ev": 2.92}, {"charges": "+1/0", "above_valence_edge_in_hse06_ev": null, "below_conduction_edge_in_hse06_ev": null, "notes_on_hse06": ["Here there is no value, as a carrier is spread over the cell at charge 0."]}, {"charges": "0/−1", "above_valence_edge_in_hse06_ev": null, "below_conduction_edge_in_hse06_ev": null, "notes_on_hse06": ["Here there is no value, as a carrier is spread over the cell at charge 0 and −1."]}], "vertical_levels": [{"from_charge": "+1", "to_charge": "+2", "above_valence_edge_in_hse06_ev": 2.49, "below_conduction_edge_in_hse06_ev": 1.18}], "states_in_hse06": [{"charge": "+2", "unpaired_electrons": 0, "lowest_of_the_charges_tried_at_fermi_levels": "below 3.64 eV", "formation_energy_in_r2scan_ev": -6.16, "correction_included_in_hse06_ev": 0.88, "bonds_of_the_added_Nb": "O at 1.83, O at 1.91, O at 1.98, O at 1.98, O at 1.99, O at 2.28 Å", "unpaired_electrons_tried_in_either_method": [0], "starts": {"HSE06": 1, "r²SCAN": 7}, "largest_force_ev_per_angstrom": 0.023, "relaxed_positions_of_atoms_that_moved_over_0.15_angstrom": {"Ga2": [0.32, 3.6, 5.21], "Ga19": [6.32, 4.6, 0.98], "Ga31": [2.35, 4.47, 2.1], "Ga33": [2.15, 6.23, 4.56], "O48": [4.77, 4.19, 1.87], "O57": [0.6, 5.41, 5.05], "O59": [2.99, 3.53, 3.64], "O87": [-0.04, 3.04, 6.94], "O100": [1.14, 1.99, 4.71], "O104": [2.99, 6.03, 2.97], "Nb105": [4.7, 2.96, 3.32]}}, {"charge": "+1", "unpaired_electrons": 1, "carriers": "on or beside the defect", "lowest_of_the_charges_tried_at_fermi_levels": "above 3.64 eV", "formation_energy_in_r2scan_ev": -3.24, "correction_included_in_hse06_ev": 0.28, "bonds_of_the_added_Nb": "O at 1.93, O at 1.98, O at 2.02, O at 2.05, O at 2.07, O at 2.31 Å", "atoms_with_most_spin": [{"atom": "Nb105", "spin": 0.76}], "other_minima": [{"uncorrected_energy_over_this_in_hse06_ev": 0.35, "unpaired_electrons": 1}], "unpaired_electrons_tried_in_either_method": [1], "starts": {"HSE06": 2, "r²SCAN": 8}, "largest_force_ev_per_angstrom": 0.028, "relaxed_positions_of_atoms_that_moved_over_0.15_angstrom": {"Ga2": [0.33, 3.58, 5.18], "Ga33": [2.15, 6.16, 4.52], "O48": [4.61, 4.33, 1.82], "O57": [0.58, 5.4, 5.06], "O59": [2.99, 3.71, 3.77], "O84": [4.49, 1.86, 5.04], "O87": [-0.05, 3.03, 6.92], "O100": [1.13, 1.97, 4.69], "Nb105": [4.69, 2.92, 3.34]}}, {"charge": "0", "unpaired_electrons": 2, "carriers": "some spread over the cell", "bonds_of_the_added_Nb": "O at 1.93, O at 1.98, O at 2.02, O at 2.05, O at 2.07, O at 2.31 Å", "atoms_with_most_spin": [{"atom": "Nb105", "spin": 0.77}], "other_minima": [{"uncorrected_energy_over_this_in_hse06_ev": 0.34, "unpaired_electrons": 2}], "unpaired_electrons_tried_in_either_method": [0, 2], "starts": {"HSE06": 3, "r²SCAN": 11}, "largest_force_ev_per_angstrom": 0.021, "relaxed_positions_of_atoms_that_moved_over_0.15_angstrom": {"Ga2": [0.34, 3.59, 5.18], "Ga33": [2.15, 6.17, 4.52], "O48": [4.6, 4.33, 1.82], "O57": [0.58, 5.41, 5.07], "O59": [2.99, 3.69, 3.77], "O84": [4.5, 1.86, 5.04], "O87": [-0.04, 3.03, 6.92], "O100": [1.13, 1.97, 4.68], "Nb105": [4.7, 2.92, 3.33]}}, {"charge": "−1", "unpaired_electrons": 1, "carriers": "some spread over the cell", "bonds_of_the_added_Nb": "O at 1.92, O at 1.98, O at 2.02, O at 2.05, O at 2.07, O at 2.30 Å", "atoms_with_most_spin": [{"atom": "Nb105", "spin": 0.76}], "other_minima": [{"uncorrected_energy_over_this_in_hse06_ev": 0.34, "unpaired_electrons": 1}, {"uncorrected_energy_over_this_in_hse06_ev": 0.42, "unpaired_electrons": 3}], "unpaired_electrons_tried_in_either_method": [1, 3], "starts": {"HSE06": 5, "r²SCAN": 13}, "largest_force_ev_per_angstrom": 0.025, "relaxed_positions_of_atoms_that_moved_over_0.15_angstrom": {"Ga2": [0.34, 3.6, 5.18], "Ga33": [2.16, 6.18, 4.53], "O48": [4.6, 4.32, 1.82], "O57": [0.59, 5.42, 5.08], "O59": [3.0, 3.68, 3.77], "O84": [4.51, 1.86, 5.04], "O87": [-0.04, 3.02, 6.92], "O100": [1.13, 1.98, 4.68], "Nb105": [4.71, 2.92, 3.33]}}]}